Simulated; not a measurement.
{"formula": "La7AsS5", "space_group": "Cmcm", "property": "plasma frequency and Fermi velocity", "method": {"name": "r²SCAN+rVV10", "program": "The DFT code and BoltzTraP2 26.3.1", "known_error": "In our tests on 28 metals, its plasma frequencies missed the measured ones by 13% in the median and were mostly too high, most of all in the magnets Fe and FeSn, at 1.7 and 2.6 times the measured."}, "notes": ["BoltzTraP2 interpolated the bands from 1104 irreducible k-points. The sums over the Fermi surface are at 300 K, without spin–orbit coupling. The plasma frequency is Drude's, unscreened. All electrons are taken to have one mean free path λ, which isn't calculated. Correlations that make electrons heavier are left out."], "values": {"plasma_frequency_eV": 2.43, "rms_fermi_velocity_1e5_m_per_s": 3.45, "resistivity_times_mean_free_path_1e-16_ohm_m2": 30.8, "lowest_plasma_frequency_eV": 1.88, "highest_plasma_frequency_eV": 2.84, "resistivity_times_mean_free_path_along_best_axis_1e-16_ohm_m2": 25.1, "resistivity_times_mean_free_path_along_worst_axis_1e-16_ohm_m2": 48.1}, "structure": {"cell": {"a": 4.153, "b": 13.723, "c": 24.184}, "sites": [["La", "4c", 0, 0.4694, 0.25], ["La", "8f", 0, 0.0928, 0.6138], ["La", "8f", 0, 0.1886, 0.1824], ["La", "8f", 0, 0.3626, 0.5363], ["As", "4c", 0, 0.8119, 0.25], ["S", "4a", 0, 0, 0], ["S", "8f", 0, 0.2726, 0.0731], ["S", "8f", 0, 0.4503, 0.6427]], "relaxed_in": "r²SCAN+rVV10", "starting_structure": "a calculated one from the Alexandria database"}, "ground_state": {"method": "r²SCAN+rVV10", "program": "dft", "energy_above_hull_meV_per_atom": 49, "magnetic_order": "none"}, "notes_on_the_results": {"notes": ["The plasma frequency is 2.84 eV along a, 2.46 along b and 1.88 along c, with a root mean square of 2.43. On their own k-mesh, these sums have 0.50 states per eV and atom at the Fermi level.", "The resistivity times λ is 25.1 × 10⁻¹⁶ Ω m² along a, 27.1 along b and 48.1 along c, with a harmonic mean of 30.8."]}, "run_times": {"this_property": ["r²SCAN+rVV10 single point with band energies, 10 runs (26 atoms, 80 k-points): from 25 s (bands at 44 k-points) to 4.4 min (bands at 320 k-points) on 16 vCPUs, summing to 25 min.", "BoltzTraP2, band interpolation and Boltzmann transport, 5 runs (26 atoms, 13 bands): from 3 s (44 irreducible k-points) to 8 s (1,104 irreducible k-points) on 4 vCPUs (Intel Xeon), summing to 21 s.", "Together these used 6.6 vCPU-hours."]}}